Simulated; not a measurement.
{"formula": "La2Au2Si3", "space_group": "Cmcm", "property": "optical response and colour of a metal", "method": {"name": "r²SCAN", "program": "dft", "known_error": "In our tests on 21 metals, its reflectance near 633 nm missed the measured one by 4 percentage points in the median, but by 19 to 28 in copper, TiN and AuAl₂, and in an earlier test by 38 in VN."}, "notes": ["The spectrum is that of independent particles, without local fields or spin–orbit coupling. The free electrons' damping isn't calculated, but taken as 0.1 eV. The transitions between bands are smeared by 0.1 eV, and their lifetimes, which would smooth peaks and dips, are left out.", "A reflectance is a flat surface's at normal incidence, and the colour is that of its mirror reflection in daylight. They and ε are means over polarisations. The film is free-standing and has that mean ε, and the sunlight is AM1.5G. The sphere is far smaller than the wavelength, and a value for a range is a mean over photon energy.", "r²SCAN puts the filled d bands of Au too high, so any transitions from them begin too low, in a true metal by some tenths of an eV. r²SCAN misplaces the f levels of La, so the transitions from or to them are unreliable.", "The lowest plasmon is taken as the first energy at which ε₁ rises through zero with an ε₂ under 2, or under 5 if that zero is sharp. The strongest peak of energy loss can lie far higher. Over 8 eV ε₁ often grazes zero, so the plasmon can be many eV wide, and another zero could have counted. Its energy hasn't been tested against measurement."], "values": {"unscreened_plasma_energy_of_free_electrons_eV": 2.56, "least_unscreened_plasma_energy_over_polarisations_eV": 1.78, "polarisation_of_plasmon_and_onset": "along a", "lowest_plasmon_eV": 14.04, "interband_onset_eV": null, "reflectance_percent": {"450 nm": 54, "550 nm": 52, "633 nm": 55, "650 nm": 55}, "permittivity_at_633_nm": {"ε1": 1.8, "ε2": 25}, "interband_ε2": {"0.5 eV": 42, "0.75 eV": 32, "1 eV": 27, "1.25 eV": 23, "1.5 eV": 24, "2 eV": 24, "3 eV": 14, "5 eV": 8.4}, "colour_CIELAB": {"L*": 77, "a*": 1, "b*": 0, "C*": 1}, "sunlight_absorbed_by_an_opaque_piece_percent": 46, "daylight_through_a_10_nm_film_percent": 21, "width_of_hyperbolic_range_eV": 0.0, "absorption_of_a_small_sphere_in_water_um2_per_um3": {"400 to 700 nm": 14, "700 to 1350 nm": 4.6}, "mean_interband_ε2_from_800_to_2500_nm": 29}, "structure": {"cell": {"a": 4.548, "b": 18.678, "c": 6.997}, "sites": [["La", "4c", 0, 0.0523, 0.25], ["La", "4c", 0, 0.8428, 0.25], ["Au", "8f", 0, 0.3179, 0.5521], ["Si", "4c", 0, 0.2233, 0.25], ["Si", "8f", 0, 0.4445, 0.0789]], "relaxed_in": "r²SCAN", "starting_structure": "a calculated one from the Alexandria database"}, "ground_state": {"method": "r²SCAN", "program": "dft", "energy_above_hull_meV_per_atom": 88, "magnetic_order": "none"}, "notes_on_the_results": {"notes": ["The free electrons' plasma energy is 2.56 eV (3.1 along a, 1.8 along b and 2.6 along c). The plasmon is given for light polarised along a, where the crystal conducts best. That polarisation's ε₁ first rises through zero at 1.81 eV, but with an ε₂ of 14 that is too damped to count as a plasmon. The lowest zero that is sharp, or has little loss, is the plasmon at 14.04 eV.", "For light polarised along a, the ε₂ of the transitions between bands is already over 1 at 0.3 eV, the lowest energy that is looked at, so no onset is given. A clear window, in which it stays under 1 just above the plasmon, is looked for only where the plasmon lies under 5 eV.", "At 633 nm, by axis, ε is 1.3 + 12i along a, −2.8 + 34i along b and 6.9 + 29i along c. Depending on the polarisation, it reflects 44% along a, 63% along b and 57% along c, a contrast of 19 points.", "The absorption of a small sphere of it in water has no strong, clear peak between 0.5 and 5 eV, but rises to 59 μm² per μm³ by 5 eV. The sphere's plasmon needs ε₁ near −3.5 and a small ε₂.", "From 2.24 eV to 3.87 eV, ε₁ is negative for one polarisation and positive for another, and that is the widest of several such stretches. But to count as hyperbolic it has to be larger in size than ε₂ in both, and no such range is 0.05 eV wide. Within that stretch it comes nearest at 2.75 eV, where ε is 4.2 + 14i along a, −5.3 + 17i along b and −5.1 + 20i along c."]}, "run_times": {"this_property": ["r²SCAN single point with independent-particle optics (14 atoms, 240 k-points, 120-point k-mesh for the optics, 206 bands, k·p interpolation between the k-points): 3.1 min on 4 vCPUs (Intel Xeon)."]}}